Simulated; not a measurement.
{"formula": "Ta6NbAl", "space_group": "Pm-3", "property": "relaxed structure and formation energy", "method": {"name": "r²SCAN", "program": "dft", "known_error": "On alloys and other crystals with few anions or none in our tests, it missed measured formation enthalpies by 0.05 eV per atom and volumes by 1.5% on average. Its competing phases and elements may have used any of our builds. Put on one zero, their energies agreed within 0.13 meV per atom in nine of ten, but about one magnetic run in fifty ended in another state."}, "notes": ["A learned potential took the relaxation's first steps, and DFT finished it. No distortion of lower symmetry was looked for, except any that an order of spins or orbitals brings, so the crystal may be unstable against one.", "The values with spin–orbit coupling rest on a further run, with no atom moved. All the others leave it out.", "The hull is built from a list of measured and predicted phases of these elements, in the same method. Most of those were relaxed by a learned potential and then loosely by DFT, which in a few left the potential's cell as it was.", "In our tests the cohesive energies of 22 transition metals missed by 0.4 eV per atom on average, and a compound carries its elements' errors in proportion.", "The states at the Fermi level are averaged over about 0.1 eV.", "The formation energy is relative to bcc Ta, bcc Nb and fcc Al."], "values": {"formation_energy_eV_per_atom": -0.079, "energy_above_hull_meV_per_atom": 52, "cohesive_energy_eV_per_atom": 7.3, "band_gap_eV": 0.0, "states_at_fermi_level_per_eV_per_atom": 0.76, "unenhanced_sommerfeld_coefficient_mJ_per_K2_per_mol_of_atoms": 1.79, "density_g_per_cm3": 14.02, "volume_Å3_per_atom": 17.85, "magnetic_order": "none", "formation_energy_with_spin_orbit_eV_per_atom": -0.081, "band_gap_with_spin_orbit_eV": 0.0, "states_at_fermi_level_with_spin_orbit_per_eV_per_atom": 0.73, "dimensions_of_bonding": 3, "is_polar": false, "nearest_neighbours_Å": {"Ta–Ta": 2.6, "Ta–Al": 2.92, "Ta–Nb": 2.92}, "neighbours": {"Ta": "10 Ta (1 at 2.60, 1 at 2.63 and 8 at 3.20 Å), 2 Nb at 2.92 Å and 2 Al at 2.92 Å", "Nb": "12 Ta at 2.92 Å [icosahedron]", "Al": "12 Ta at 2.92 Å [icosahedron]"}, "lowest_mixture_of_other_formulas": [{"formula": "Ta7Al", "space_group": "F4_132", "share_of_atoms": 0.5, "formation_energy_eV_per_atom": -0.124, "structure_is_from": "our own calculations"}, {"formula": "Ta", "space_group": "P-42_1m", "share_of_atoms": 0.312, "formation_energy_eV_per_atom": -0.01, "lies_below_the_elements_reference": true, "structure_is_from": "the Materials Project"}, {"formula": "Nb2Al", "space_group": "P4_2/mnm", "share_of_atoms": 0.188, "formation_energy_eV_per_atom": -0.349, "structure_is_from": "the Materials Project"}], "energy_above_that_mixture_meV_per_atom": 52}, "structure": {"cell": {"a": 5.226}, "sites": [["Ta", "6f", 0.2487, 0, 0.5], ["Nb", "1a", 0, 0, 0], ["Al", "1b", 0.5, 0.5, 0.5]], "relaxed_in": "r²SCAN", "before_relaxation": {"source": "a calculated one from the Alexandria database", "space_group": "Pm-3", "cell": {"a": 5.251}, "sites": [["Ta", "6f", 0.2488, 0, 0.5], ["Nb", "1a", 0, 0, 0], ["Al", "1b", 0.5, 0.5, 0.5]]}}, "notes_on_the_results": {"notes": ["Another structure of this formula, one from our own calculations in space group I2_12_12_1, lies 50 meV per atom below the crystal. That structure has a formation energy of −0.129 eV per atom and 17.8 Å³ per atom, and is listed with 16 atoms in its primitive cell. On its own mesh of k-points, that structure's gap is zero in r²SCAN.", "No lower state came from starting with parallel spins."]}, "run_times": {"relaxation_and_ground_state": ["The learned potential PET-MAD, first guess at the structure, which DFT may not use (8 atoms): 16 s on 4 vCPUs (AMD EPYC).", "r²SCAN single point, 5 runs (8 atoms): from 5 s (250 k-points, light settings) to 10 s (250 k-points, spin-polarised, light settings) on 4 vCPUs (Intel Xeon), summing to 40 s.", "r²SCAN relaxation (8 atoms, 250 k-points, 4 steps): 9 s on 4 vCPUs (Intel Xeon).", "r²SCAN single point with band energies (8 atoms, 432 k-points, bands at 100 k-points): 16 s on 4 vCPUs (Intel Xeon).", "r²SCAN single point with density of states (8 atoms, 128 k-points, 1,024-point k-mesh for the density of states): 8 s on 4 vCPUs (Intel Xeon).", "r²SCAN+SOC single point with density of states (8 atoms, 128 k-points, 1,024-point k-mesh for the density of states): 11 s on 16 vCPUs (AMD EPYC).", "Together these used 8.9 vCPU-minutes."]}}